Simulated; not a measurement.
{"material": "YInO₃/LaScO₃ on LaScO₃(001)", "family": "junctions of perovskite oxides", "design": {"substrate": "LaScO3", "face": "001", "first": "YInO3", "second": "LaScO3"}, "junction": "YInO₃/LaScO₃ on LaScO₃(001)", "structure": "perovskite", "substrate": "LaScO₃", "face": "(001)", "method": {"program": "dft", "version": "0.2.0 for most permittivities and relaxations of superlattices", "settings": "PAW at 520 eV. Each layer is relaxed in r²SCAN as a strained bulk crystal. Its band edges are those of a dielectric-dependent hybrid, which is PBE0 with its share of exact exchange set once to the inverse of the layer's electronic permittivity in r²SCAN. r²SCAN adds the shifts from a finer k-mesh and from spin–orbit coupling. The potentials at the atoms of an r²SCAN superlattice line up the two layers, whose middles are held while the interfaces relax, and the barriers are the mean of its two interfaces'."}, "check_against_measurements": {"summary": "The barrier for holes was compared with five measured junctions (Schafranek et al., 2011; Treske et al., 2015; Baniecki et al., 2017; Kim et al., 2019; Hoffmann et al., 2026), which are too few for a verdict. Two of the five are photoemission values that their authors think 0.3 and 0.4 eV too small, and two more junctions were left out since laboratories disagree. Its mean error was 0.58 eV in a value, more than the measured values' mean size of 0.34 eV, and 0.43 eV in a change between two junctions, which beats predicting no change (0.73 eV) only through one of the five. Two barriers calculated as 1.1 eV were measured as 0.16 and 0.30 eV, and one calculated as −0.54 eV as 0.15 eV. HSE06, which hadn't been chosen beforehand, did better on the same five, with 0.37 eV in a value and 0.16 eV in a change. The barrier for electrons did worse than predicting no change, with a mean error of 1.2 eV on six junctions, whose values were derived from valence offsets and gaps, or from tunnelling fits that their authors call underestimates (Kim et al., 2017 and 2019; Cho et al., 2021). Alloys and the gaps are unchecked.", "properties": {"barrier for holes": {"bar": "missed, with too few cases, an error in a change of 0.43 eV, against a bar of 0.35 and 0.73 for predicting no change, and an error in a value of 0.58 eV, against a bar of 0.17", "least_change_taken_as_resolved": "0.75 eV"}}, "failed": {"barrier for electrons": "an error in a change of 0.83 eV, against a bar of 0.13 and 0.27 for predicting no change"}}, "warnings": "An alloy is one small ordered cell, the interfaces are undoped, and the atoms don't vibrate. Whether a layer could be grown, or would relax its strain, separate or take another structure, is untested. Each bulk layer keeps a centre of inversion, so a ferroelectric is calculated unpolarised. The superlattice's free planes can polarise. In five junctions with a titanate, barring their moves in the plane changed the r²SCAN line-up by up to 0.05 eV. Relaxed in the DFT code's r²SCAN, eleven alloys' lattice constants lay from 0.1% below to 0.8% above the interpolated ones, so an alloy's strains can be out by that much. Two B cations in equal amounts are in rock-salt order, whose gap may be far from a random alloy's. The layers share an AO plane at one interface and a BO₂ plane at the other, and the barriers are the mean of the two. Those planes leave no charge even where the cations' valences differ, so any electron gas is left out.", "definitions": "The barrier for electrons is the second layer's conduction edge less the first's, and that for holes is the first's valence edge less the second's. Of the four methods, the last is the result, and the only one that the check against measurements speaks of. The substrate only sets the lattice in the plane. Strain is positive under tension, against a lattice that in an alloy is interpolated linearly between calculated ones.", "barriers_from_the_first_layer_into_the_second_eV": {"r²SCAN": {"electrons": 0.891, "holes": 0.229}, "HSE06": {"electrons": 1.369, "holes": 0.254}, "dielectric-dependent hybrid": {"electrons": 1.296, "holes": 0.139}, "that hybrid with spin–orbit coupling": {"electrons": 1.302, "holes": 0.13}}, "calculated_alignment": "straddling (type I)", "layers": [{"material": "YInO₃", "is_an_ordered_model_of_an_alloy": false, "strains_along_the_cell_vectors_in_the_plane_percent": [1.0, 1.0], "principal_strains_in_the_plane_percent": [1.0, 1.0], "strain_along_the_growth_percent": -0.69, "mean_bonds_A": {"In–O": 2.172}, "mean_B_O_B_angles_degrees": {"in the plane": 138.9, "across the plane": 131.3}, "electronic_permittivity_r2scan": 4.26, "share_of_exact_exchange": 0.235, "orbitals_of_the_edges_r2scan": {"valence": {"O 2p": 0.948, "In 4d": 0.05}, "conduction": {"O 2s": 0.263, "O 2p": 0.138, "In 5s": 0.338, "Y 4s": 0.01, "Y 5s": 0.247}}, "gap_eV": {"r²SCAN": 3.316, "HSE06": 4.152, "dielectric-dependent hybrid": 4.737, "that hybrid with spin–orbit coupling": 4.737}, "structure_before_relaxing_A": {"symbols": ["O", "O", "O", "O", "O", "O", "O", "O", "O", "O", "O", "O", "In", "In", "In", "In", "Y", "Y", "Y", "Y"], "cell": [[5.733, 0.0, 0.0], [0.0, 5.733, 0.0], [0.0, 0.0, 7.97902]], "positions": [[1.289925, 1.576575, -0.199477], [4.156425, 1.289925, 0.199477], [1.576575, 4.443075, -0.199477], [4.443075, 4.156425, 0.199477], [0.286647, 0.0, 1.994755], [2.579853, 2.8665, 1.994755], [1.289925, 1.576575, 4.188987], [4.156425, 1.289925, 3.790032], [1.576575, 4.443075, 4.188987], [4.443075, 4.156425, 3.790032], [-0.286647, 0.0, 5.984265], [3.153147, 2.8665, 5.984265], [0.0, 0.0, 0.0], [2.8665, 2.8665, 0.0], [0.0, 0.0, 3.98951], [2.8665, 2.8665, 3.98951], [2.8665, 0.0, 1.994755], [0.0, 2.8665, 1.994755], [2.8665, 0.0, 5.984265], [0.0, 2.8665, 5.984265]]}, "structure_after_relaxing_A": {"symbols": ["O", "O", "O", "O", "O", "O", "O", "O", "O", "O", "O", "O", "In", "In", "In", "In", "Y", "Y", "Y", "Y"], "cell": [[5.733, 0.0, 0.0], [0.0, 5.733, 0.0], [0.0, 0.0, 7.971297]], "positions": [[1.06965, 1.796648, 7.413094], [3.93615, 1.069852, 0.558203], [1.79685, 4.663148, 7.413094], [4.66335, 3.936352, 0.558203], [0.806866, 0.402819, 1.992824], [2.059634, 3.269319, 1.992824], [1.06965, 1.796648, 4.543852], [3.93615, 1.069852, 3.427445], [1.79685, 4.663148, 4.543852], [4.66335, 3.936352, 3.427445], [4.926134, -0.402819, 5.978473], [3.673366, 2.463681, 5.978473], [0.0, -0.0, -0.0], [2.8665, 2.8665, -0.0], [0.0, -0.0, 3.985649], [2.8665, 2.8665, 3.985649], [2.942928, -0.32776, 1.992824], [-0.076428, 2.53874, 1.992824], [2.790072, 0.32776, 5.978473], [0.076428, 3.19426, 5.978473]]}}, {"material": "LaScO₃", "is_an_ordered_model_of_an_alloy": false, "strains_along_the_cell_vectors_in_the_plane_percent": [0.0, 0.0], "principal_strains_in_the_plane_percent": [0.0, 0.0], "strain_along_the_growth_percent": -0.12, "mean_bonds_A": {"Sc–O": 2.104}, "mean_B_O_B_angles_degrees": {"in the plane": 149.3, "across the plane": 147.5}, "electronic_permittivity_r2scan": 4.64, "share_of_exact_exchange": 0.216, "orbitals_of_the_edges_r2scan": {"valence": {"O 2p": 0.96, "La 5p": 0.011, "La 5d": 0.019, "La 4f": 0.006}, "conduction": {"O 2p": 0.022, "Sc 3d": 0.63, "La 5d": 0.099, "La 4f": 0.249}}, "gap_eV": {"r²SCAN": 4.437, "HSE06": 5.776, "dielectric-dependent hybrid": 6.172, "that hybrid with spin–orbit coupling": 6.168}, "structure_before_relaxing_A": {"symbols": ["O", "O", "O", "O", "O", "O", "O", "O", "O", "O", "O", "O", "Sc", "Sc", "Sc", "Sc", "La", "La", "La", "La"], "cell": [[5.733, 0.0, 0.0], [0.0, 5.733, 0.0], [0.0, 0.0, 8.107]], "positions": [[1.289925, 1.576575, -0.202692], [4.156425, 1.289925, 0.202692], [1.576575, 4.443075, -0.202692], [4.443075, 4.156425, 0.202692], [0.286626, 0.0, 2.02675], [2.579874, 2.8665, 2.02675], [1.289925, 1.576575, 4.256192], [4.156425, 1.289925, 3.850808], [1.576575, 4.443075, 4.256192], [4.443075, 4.156425, 3.850808], [-0.286626, 0.0, 6.08025], [3.153126, 2.8665, 6.08025], [0.0, 0.0, 0.0], [2.8665, 2.8665, 0.0], [0.0, 0.0, 4.0535], [2.8665, 2.8665, 4.0535], [2.8665, 0.0, 2.02675], [0.0, 2.8665, 2.02675], [2.8665, 0.0, 6.08025], [0.0, 2.8665, 6.08025]]}, "structure_after_relaxing_A": {"symbols": ["O", "O", "O", "O", "O", "O", "O", "O", "O", "O", "O", "O", "Sc", "Sc", "Sc", "Sc", "La", "La", "La", "La"], "cell": [[5.733, 0.0, 0.0], [0.0, 5.733, 0.0], [0.0, 0.0, 8.097501]], "positions": [[1.182107, 1.69116, 7.6738], [4.048607, 1.17534, 0.423701], [1.684393, 4.55766, 7.6738], [4.550893, 4.04184, 0.423701], [0.56364, 0.175148, 2.024375], [2.30286, 3.041648, 2.024375], [1.182107, 1.69116, 4.472452], [4.048607, 1.17534, 3.625049], [1.684393, 4.55766, 4.472452], [4.550893, 4.04184, 3.625049], [5.16936, -0.175148, 6.073126], [3.43014, 2.691352, 6.073126], [0.0, 0.0, -0.0], [2.8665, 2.8665, -0.0], [0.0, 0.0, 4.048751], [2.8665, 2.8665, 4.048751], [2.921745, -0.229547, 2.024375], [-0.055245, 2.636953, 2.024375], [2.811255, 0.229547, 6.073126], [0.055245, 3.096047, 6.073126]]}}], "superlattice": {"thicknesses_A": {"LaScO₃": 22.3, "YInO₃": 25.9}, "atoms_held": [1, 3, 6, 8, 11, 14, 17, 20, 23, 26, 29, 31, 34, 36, 39, 42, 45, 48, 51, 53, 56, 59, 63, 66, 70, 73, 76, 79, 82, 85, 89, 92, 95, 98, 102, 105, 108, 111, 115, 118], "structure_before_relaxing_A": {"symbols": ["O", "O", "O", "O", "O", "O", "O", "O", "O", "O", "O", "O", "O", "O", "O", "O", "O", "O", "O", "O", "O", "O", "O", "O", "O", "O", "O", "O", "O", "O", "O", "O", "O", "Sc", "Sc", "Sc", "Sc", "Sc", "Sc", "Sc", "Sc", "Sc", "Sc", "Sc", "La", "La", "La", "La", "La", "La", "La", "La", "La", "La", "La", "O", "O", "O", "O", "O", "O", "O", "O", "O", "O", "O", "O", "O", "O", "O", "O", "O", "O", "O", "O", "O", "O", "O", "O", "O", "O", "O", "O", "O", "O", "O", "O", "O", "O", "O", "O", "O", "O", "O", "In", "In", "In", "In", "In", "In", "In", "In", "In", "In", "In", "In", "In", "Y", "Y", "Y", "Y", "Y", "Y", "Y", "Y", "Y", "Y", "Y", "Y", "Y"], "cell": [[5.733, 0.0, 0.0], [0.0, 5.733, 0.0], [0.0, 0.0, 48.174843]], "positions": [[1.182107, 1.69116, 47.751142], [1.182107, 1.69116, 7.6738], [1.182107, 1.69116, 15.771301], [4.048607, 1.17534, 8.521202], [4.048607, 1.17534, 16.618703], [1.684393, 4.55766, 47.751142], [1.684393, 4.55766, 7.6738], [1.684393, 4.55766, 15.771301], [4.550893, 4.04184, 8.521202], [4.550893, 4.04184, 16.618703], [0.56364, 0.175148, 2.024375], [0.56364, 0.175148, 10.121876], [0.56364, 0.175148, 18.219377], [2.30286, 3.041648, 2.024375], [2.30286, 3.041648, 10.121876], [2.30286, 3.041648, 18.219377], [1.182107, 1.69116, 4.472452], [1.182107, 1.69116, 12.569953], [1.182107, 1.69116, 20.667454], [4.048607, 1.17534, 3.625049], [4.048607, 1.17534, 11.72255], [4.048607, 1.17534, 19.820051], [1.684393, 4.55766, 4.472452], [1.684393, 4.55766, 12.569953], [1.684393, 4.55766, 20.667454], [4.550893, 4.04184, 3.625049], [4.550893, 4.04184, 11.72255], [4.550893, 4.04184, 19.820051], [5.16936, 5.557852, 6.073126], [5.16936, 5.557852, 14.170627], [3.43014, 2.691352, 6.073126], [3.43014, 2.691352, 14.170627], [3.43014, 2.691352, 22.268128], [-0.0, -0.0, -0.0], [-0.0, -0.0, 8.097501], [-0.0, -0.0, 16.195002], [2.8665, 2.8665, 8.097501], [2.8665, 2.8665, 16.195002], [-0.0, -0.0, 4.048751], [-0.0, -0.0, 12.146252], [-0.0, -0.0, 20.243753], [2.8665, 2.8665, 4.048751], [2.8665, 2.8665, 12.146252], [2.8665, 2.8665, 20.243753], [2.921745, 5.503453, 2.024375], [2.921745, 5.503453, 10.121876], [2.921745, 5.503453, 18.219377], [5.677755, 2.636953, 2.024375], [5.677755, 2.636953, 10.121876], [5.677755, 2.636953, 18.219377], [2.811255, 0.229547, 6.073126], [2.811255, 0.229547, 14.170627], [0.055245, 3.096047, 6.073126], [0.055245, 3.096047, 14.170627], [0.055245, 3.096047, 22.268128], [1.06965, 1.796648, 23.702749], [1.06965, 1.796648, 31.674046], [1.06965, 1.796648, 39.645343], [3.93615, 1.069852, 24.819155], [3.93615, 1.069852, 32.790452], [3.93615, 1.069852, 40.761749], [3.93615, 1.069852, 0.558203], [1.79685, 4.663148, 23.702749], [1.79685, 4.663148, 31.674046], [1.79685, 4.663148, 39.645343], [4.66335, 3.936352, 24.819155], [4.66335, 3.936352, 32.790452], [4.66335, 3.936352, 40.761749], [4.66335, 3.936352, 0.558203], [0.806866, 0.402819, 26.253776], [0.806866, 0.402819, 34.225073], [0.806866, 0.402819, 42.19637], [2.059634, 3.269319, 26.253776], [2.059634, 3.269319, 34.225073], [2.059634, 3.269319, 42.19637], [1.06965, 1.796648, 28.804804], [1.06965, 1.796648, 36.776101], [1.06965, 1.796648, 44.747398], [3.93615, 1.069852, 27.688397], [3.93615, 1.069852, 35.659694], [3.93615, 1.069852, 43.630991], [1.79685, 4.663148, 28.804804], [1.79685, 4.663148, 36.776101], [1.79685, 4.663148, 44.747398], [4.66335, 3.936352, 27.688397], [4.66335, 3.936352, 35.659694], [4.66335, 3.936352, 43.630991], [4.926134, 5.330181, 22.268128], [4.926134, 5.330181, 30.239425], [4.926134, 5.330181, 38.210722], [4.926134, 5.330181, 46.182019], [3.673366, 2.463681, 30.239425], [3.673366, 2.463681, 38.210722], [3.673366, 2.463681, 46.182019], [-0.0, -0.0, 24.260952], [-0.0, -0.0, 32.232249], [-0.0, -0.0, 40.203546], [2.8665, 2.8665, 24.260952], [2.8665, 2.8665, 32.232249], [2.8665, 2.8665, 40.203546], [2.8665, 2.8665, -0.0], [-0.0, -0.0, 28.246601], [-0.0, -0.0, 36.217898], [-0.0, -0.0, 44.189195], [2.8665, 2.8665, 28.246601], [2.8665, 2.8665, 36.217898], [2.8665, 2.8665, 44.189195], [2.942928, 5.40524, 26.253776], [2.942928, 5.40524, 34.225073], [2.942928, 5.40524, 42.19637], [5.656572, 2.53874, 26.253776], [5.656572, 2.53874, 34.225073], [5.656572, 2.53874, 42.19637], [2.790072, 0.32776, 22.268128], [2.790072, 0.32776, 30.239425], [2.790072, 0.32776, 38.210722], [2.790072, 0.32776, 46.182019], [0.076428, 3.19426, 30.239425], [0.076428, 3.19426, 38.210722], [0.076428, 3.19426, 46.182019]]}, "structure_after_relaxing_A": {"symbols": ["O", "O", "O", "O", "O", "O", "O", "O", "O", "O", "O", "O", "O", "O", "O", "O", "O", "O", "O", "O", "O", "O", "O", "O", "O", "O", "O", "O", "O", "O", "O", "O", "O", "Sc", "Sc", "Sc", "Sc", "Sc", "Sc", "Sc", "Sc", "Sc", "Sc", "Sc", "La", "La", "La", "La", "La", "La", "La", "La", "La", "La", "La", "O", "O", "O", "O", "O", "O", "O", "O", "O", "O", "O", "O", "O", "O", "O", "O", "O", "O", "O", "O", "O", "O", "O", "O", "O", "O", "O", "O", "O", "O", "O", "O", "O", "O", "O", "O", "O", "O", "O", "In", "In", "In", "In", "In", "In", "In", "In", "In", "In", "In", "In", "In", "Y", "Y", "Y", "Y", "Y", "Y", "Y", "Y", "Y", "Y", "Y", "Y", "Y"], "cell": [[5.733, 0.0, 0.0], [0.0, 5.733, 0.0], [0.0, 0.0, 48.174843]], "positions": [[1.0856, 1.740444, 47.64885], [1.182107, 1.69116, 7.6738], [1.17998, 1.691856, 15.780102], [4.048607, 1.17534, 8.521202], [4.044147, 1.172115, 16.609014], [1.708404, 4.647513, 47.658268], [1.684393, 4.55766, 7.6738], [1.682603, 4.556166, 15.766599], [4.550893, 4.04184, 8.521202], [4.553616, 4.036425, 16.604467], [0.551416, 0.187331, 2.001552], [0.56364, 0.175148, 10.121876], [0.55945, 0.163385, 18.22165], [2.291748, 3.053642, 2.035707], [2.30286, 3.041648, 10.121876], [2.308965, 3.058108, 18.225534], [1.181104, 1.683453, 4.47196], [1.182107, 1.69116, 12.569953], [1.214135, 1.67654, 20.657087], [4.039395, 1.164456, 3.635623], [4.048607, 1.17534, 11.72255], [4.054214, 1.172903, 19.784349], [1.6805, 4.552365, 4.470204], [1.684393, 4.55766, 12.569953], [1.743695, 4.613938, 20.721572], [4.554519, 4.030364, 3.645905], [4.550893, 4.04184, 11.72255], [4.597454, 4.015977, 19.810719], [5.170859, 5.557632, 6.072579], [5.16936, 5.557852, 14.170627], [3.426937, 2.689381, 6.075225], [3.43014, 2.691352, 14.170627], [3.508615, 2.519306, 22.215273], [-0.037903, 0.014928, -0.045627], [0.0, 0.0, 8.097501], [-0.002738, -0.005654, 16.194443], [2.8665, 2.8665, 8.097501], [2.868336, 2.869192, 16.193735], [-0.005211, -0.006136, 4.046328], [0.0, 0.0, 12.146252], [-0.012945, 0.00827, 20.253885], [2.868259, 2.859615, 4.057789], [2.8665, 2.8665, 12.146252], [2.890691, 2.881928, 20.244534], [2.901706, 5.486437, 2.040019], [2.921745, 5.503453, 10.121876], [2.914731, 5.512016, 18.219029], [5.679909, 2.621613, 2.041673], [5.677755, 2.636953, 10.121876], [5.684887, 2.625973, 18.199132], [2.810859, 0.226086, 6.073785], [2.811255, 0.229547, 14.170627], [0.053756, 3.095135, 6.07388], [0.055245, 3.096047, 14.170627], [0.065305, 3.126692, 22.22768], [1.232007, 1.674811, 23.656821], [1.06965, 1.796648, 31.674046], [1.067559, 1.796617, 39.646185], [4.082364, 1.152257, 24.936771], [3.93615, 1.069852, 32.790452], [3.935627, 1.067755, 40.743887], [3.971796, 1.072967, 0.415504], [1.915396, 4.704387, 23.741386], [1.79685, 4.663148, 31.674046], [1.793658, 4.659584, 39.640155], [4.757712, 3.904173, 24.745581], [4.66335, 3.936352, 32.790452], [4.657009, 3.939055, 40.758293], [4.655486, 3.993178, 0.441408], [0.817159, 0.398986, 26.283426], [0.806866, 0.402819, 34.225073], [0.823227, 0.406878, 42.200283], [2.052488, 3.275353, 26.236712], [2.059634, 3.269319, 34.225073], [2.049727, 3.276798, 42.198373], [0.954136, 1.85399, 28.738066], [1.06965, 1.796648, 36.776101], [1.091463, 1.783878, 44.783732], [3.824204, 1.022412, 27.786202], [3.93615, 1.069852, 35.659694], [3.969285, 1.09665, 43.591506], [1.711308, 4.636455, 28.855142], [1.79685, 4.663148, 36.776101], [1.788337, 4.648118, 44.797697], [4.563778, 3.983894, 27.612949], [4.66335, 3.936352, 35.659694], [4.653359, 3.95808, 43.611506], [4.988841, 5.523204, 22.237331], [4.906553, 5.324637, 30.248218], [4.926134, 5.330181, 38.210722], [4.94235, 5.352484, 46.187799], [3.645227, 2.476881, 30.23325], [3.673366, 2.463681, 38.210722], [3.678527, 2.473972, 46.15038], [0.055174, -0.011325, 24.273917], [0.0, 0.0, 32.232249], [0.006271, -0.001387, 40.205431], [2.904912, 2.857547, 24.274896], [2.8665, 2.8665, 32.232249], [2.86073, 2.866288, 40.203341], [2.882372, 2.887977, -0.053925], [-0.041618, -0.002252, 28.24964], [0.0, 0.0, 36.217898], [0.009018, 0.002927, 44.193392], [2.817392, 2.874841, 28.246695], [2.8665, 2.8665, 36.217898], [2.864869, 2.866945, 44.178725], [2.949452, 5.416404, 26.224977], [2.942928, 5.40524, 34.225073], [2.963716, 5.407307, 42.188661], [5.650588, 2.536407, 26.298667], [5.656572, 2.53874, 34.225073], [5.641808, 2.537016, 42.193149], [2.766838, 0.328403, 22.171154], [2.795719, 0.319788, 30.21877], [2.790072, 0.32776, 38.210722], [2.786825, 0.325428, 46.22461], [0.070641, 3.204227, 30.267211], [0.076428, 3.19426, 38.210722], [0.090998, 3.199472, 46.20271]]}}, "run_times": ["r²SCAN relaxation of a strained layer in the DFT code, 4 runs (20 atoms): 45 to 148 s each on 16 vCPUs (AMD EPYC, Intel Xeon).", "r²SCAN bands and permittivity of a strained layer in the DFT code, 2 runs (20 atoms): 61 to 71 s each on 16 vCPUs (AMD EPYC).", "r²SCAN, HSE06, dielectric-dependent hybrid and spin–orbit levels of a strained layer in the DFT code, 2 runs (20 atoms): 133 to 179 s each on 16 vCPUs (AMD EPYC).", "r²SCAN relaxation of the superlattice (120 atoms): 346 s on 16 vCPUs (AMD EPYC)."]}